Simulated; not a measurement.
{"formula": "Pd8SnSb2", "space_group": "Cm", "property": "Mössbauer parameters", "of": {"nucleus": "119Sn"}, "method": {"name": "r²SCAN", "program": "dft", "known_error": "In our tests its isomer shifts missed 27 measured ones by 0.12 mm/s on average, and its splittings were typically a quarter off, and too large for tin(II)."}, "notes": ["The parameters are for atoms at rest. Velocities are for the γ ray of 23.87 keV. The splitting has the sign of eQVzz, for the excited level's tabulated quadrupole moment Q of −132 mb (Stone, IAEA, INDC(NDS)-0833, 2021).", "The isomer shift is against CaSnO₃ or SnO₂, from the density at the nucleus by a straight line that is fitted to the measured shifts of 27 sites. How well it ranks similar crystals hasn't been tested.", "Spin–orbit coupling is left out, which can move the gradients at and beside Sn and Sb. In our tests it moved some heavy elements' by next to nothing, and Bi's in Bi₂Se₃ by over half.", "Where the asymmetry is near 1, the signs and Vzz's axis say little."], "structure": {"cell": {"a": 7.758, "b": 13.012, "c": 4.384, "beta": 123.08}, "sites": [["Pd", "2a", 0, 0, 0], ["Pd", "2a", 0.2952, 0, 0.7749], ["Pd", "4b", 0.1352, 0.3751, 0.0926], ["Pd", "4b", 0.321, 0.1571, 0.2773], ["Pd", "4b", 0.3487, 0.2953, 0.8025], ["Sn", "2a", 0.5912, 0, 0.5514], ["Sb", "4b", 0.0511, 0.1575, 0.5031]], "relaxed_in": "r²SCAN", "starting_structure": "a calculated one from the Alexandria database"}, "values": {"sites": {"Sn": {"isomer_shift_mm_per_s": 1.61, "quadrupole_splitting_mm_per_s": -0.35, "Vzz_1e21_V_per_m2": 3.83, "asymmetry": 0.86, "Vzz_axis": "at 26° to its shortest bond (to Pd)"}}}, "ground_state": {"method": "r²SCAN", "program": "dft", "energy_above_hull_meV_per_atom": 32, "magnetic_order": "none"}, "notes_on_the_results": {"notes": ["By Löwdin's projections, Sn's valence shell holds 1.39 s and 2.63 p electrons, of which the p orbital along the axis of Vzz holds 0.85 electrons, and the two across it 0.89 each on average. These counts move charge from anions to cations, so they compare only between sites with like neighbours, and to about 0.03 electron. In our tests an imbalance of under 0.2 electron followed the gradient poorly. In a few test crystals an s electron was worth about +3.6 mm/s of shift, and a p electron −0.4."]}, "run_times": {"this_property": ["r²SCAN single point with electric field gradients, 2 runs (11 atoms): 26 s (539 k-points) and 64 s (1,024 k-points) on 16 vCPUs (Intel Xeon).", "r²SCAN single point (11 atoms, 480 k-points): 28 s on 16 vCPUs (AMD EPYC).", "Together these used 31 vCPU-minutes."]}}